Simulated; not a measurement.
{"formula": "HfRh8", "space_group": "I4/mmm", "property": "Bader charges", "method": {"name": "r²SCAN, with Bader's analysis of the density", "program": "our DFT code", "known_error": "In our tests on over 100 crystals, our DFT code's and VASP's mean charges of an element differed by 0.01 e in the median, and by about 0.3 e at most, in perchlorates, where our DFT code's match a calculation with all the electrons."}, "notes": ["Sites are numbered by element in the order of the structure's list, and are given only where an element's atoms differ by 0.05 e or more.", "A Bader charge is not an oxidation state: in a salt it's usually smaller, and in an alloy it also counts how the atoms share the space.", "Our own script averages the atoms' charges, and gives any maximum of the density on a bond between two like atoms of a non-metal or metalloid to those atoms.", "Electrons between the atoms, as in an electride, count as an atom's unless the density has a maximum there.", "The values leave out spin–orbit coupling."], "structure": {"cell": {"a": 8.199, "c": 3.846}, "sites": [["Hf", "2a", 0, 0, 0], ["Rh", "8h", 0.3318, 0.3318, 0], ["Rh", "8i", 0.3356, 0, 0]], "relaxed_in": "r²SCAN", "starting_structure": "a calculated one from the Open Quantum Materials Database"}, "values": {"mean_charges_e": {"Hf": 1.79, "Rh": -0.22}, "charges_of_unlike_sites_e": {"Rh1": -0.27, "Rh2": -0.17}, "mean_basin_volumes_Å3": {"Hf": 11.3, "Rh": 14.7}}, "ground_state": {"method": "r²SCAN", "program": "our DFT code", "energy_above_hull_meV_per_atom": 58, "magnetic_order": "none"}, "run_times": {"this_property": ["Our DFT code, r²SCAN single point with Bader charges (9 atoms, 648 k-points): 49 s on 4 vCPUs (Intel Xeon)."]}}